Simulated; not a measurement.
{"formula": "YSc3O6", "space_group": "Ia-3", "property": "surface energy and band edges", "of": {"face": "(1 1 1)", "termination": "3 O, with 6 O at 0.35 Å beneath it as cut"}, "method": {"name": "r²SCAN on a slab, with HSE06 for the band edges that are marked so", "program": "dft", "known_error": "In our tests on ten faces, ionisation energies were on average 0.4 eV off in HSE06 and 0.8 in r²SCAN, and up to 1.1 and 1.7 too low (MgO), and seven faces' affinities 0.3 and 0.4 eV off on average, and up to 0.9 and 1.2; the surface energy is untested."}, "notes": ["The band edges are the crystal's own, and leave out the face's states in the gap.", "The cut breaks 10.3 Sc–O (2.08 to 2.24 Å) and 3.4 Y–O (2.24 Å) bonds per nm², for the two new faces together.", "The slab is bare and stoichiometric. A learned potential (PET-OMat) chose its cut and starting positions, from which r²SCAN relaxed it, with its middle held. A reconstruction may have been missed.", "The remaining notes are on the crystal's structure and ground state.", "The gap in r²SCAN is typically 20 to 30% too narrow, by our tests."], "values": {"surface_energy_J_per_m2": 1.08, "ionisation_energy_eV": 6.43, "electron_affinity_eV": 2.26, "ionisation_energy_hse06_eV": 7.14, "electron_affinity_hse06_eV": 1.73, "gap_at_face_eV": 3.82, "filled_surface_states_above_valence_top_eV": 0.36, "tensile_surface_stress_averaged_over_directions_N_per_m": 1.6, "outer_atoms_move_out_from_slab_middle_A": {"O": -0.07}}, "structure": {"cell": {"a": 10.032}, "sites": [["Y", "8a", 0, 0, 0], ["Sc", "24d", 0.2804, 0, 0.25], ["O", "48e", 0.1022, 0.1484, 0.6318]], "relaxed_in": "r²SCAN", "starting_structure": "an ordered model of a disordered alloy, made by putting other elements into a structure from the Materials Project or the Crystallography Open Database and relaxing it with the learned potential PET-OMat", "slab": {"atoms": 240, "thickness_A": 17.4, "surface_cell": {"a": 14.19, "b": 14.19, "gamma": 60.0}}}, "ground_state": {"method": "r²SCAN", "program": "dft", "energy_above_hull_meV_per_atom": 33, "magnetic_order": "none"}, "run_times": {"this_property": ["The learned potential PET-OMat, first guess at the structure, which DFT may not use (40 atoms): 13 s on 4 vCPUs (AMD EPYC).", "The learned potential PET-OMat, screening and relaxations of candidate slabs, 5 runs: from 11 s (at most 128 atoms) to 11 min (at most 200 atoms, 6 faces) on 16 vCPUs, summing to 20 min.", "r²SCAN relaxation in a fixed cell, 8 runs (cell with vacuum): from 34 s (80 atoms, 4 k-points, 5 steps) to 5.6 min (320 atoms, 2 k-points, 5 steps) on 16 vCPUs (AMD EPYC), summing to 20 min.", "r²SCAN single point, 15 runs: from 17 s (160 atoms, 1 k-point, cell with vacuum) to 2.8 min (320 atoms, 2 k-points, cell with vacuum) on 16 vCPUs (AMD EPYC), summing to 18 min.", "r²SCAN single point (40 atoms, 36 k-points): 37 s on 4 vCPUs (AMD EPYC).", "r²SCAN single point with band energies, 4 runs (cell with vacuum): from 3.0 min (240 atoms, 4 k-points, bands at 6 k-points) to 6.9 min (320 atoms, 2 k-points, bands at 9 k-points) on 16 vCPUs (AMD EPYC), summing to 19 min.", "r²SCAN single point with band energies (40 atoms, 3×3×3 k-mesh, bands at 1 k-point): 10 s on 4 vCPUs (AMD EPYC).", "HSE06 single point with band energies (40 atoms, 3×3×3 k-mesh, bands at 1 k-point): 53 s on 16 vCPUs (Intel Xeon).", "HSE06 single point, 2 runs (cell with vacuum): 17 min (160 atoms, 1 k-point) and 51 min (80 atoms, 4 k-points) on 16 vCPUs (AMD EPYC).", "HSE06 single point, out of memory, 2 runs (200 atoms, 2 k-points, cell with vacuum): 73 to 89 s each on 16 vCPUs (AMD EPYC).", "Together these used 40 vCPU-hours.", "These runs were for 4 cuts of its faces together."]}}